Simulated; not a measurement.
{"film": "amorphous In–Ga–Mg oxide (In:Ga:Mg = 1:1:1)", "defect": "an oxygen vacancy", "series": "Oxygen vacancies in amorphous In–Ga–Mg oxide (In:Ga:Mg = 1:1:1), from site to site", "method": "Plane-wave PAW DFT in our DFT code, at the one k-point (¼, ¼, ¼) and at the film's own fixed lattice. r²SCAN found the structures, with the middle of a smooth cutoff at 330 eV in the searches and then at 540 eV. HSE06, DD-PBE0 and HISS are single points at those structures, at 510 eV. DD-PBE0 has 1/ε∞ = 0.3 of exact exchange, by the film's calculated ε∞, and HISS is a double range-separated hybrid. An even number of electrons was relaxed without spin, and then tested for a lower magnetic state in r²SCAN, but in the hybrids only at saddles with a narrow gap. \"HSE06, relaxed\" is no single point, but has each structure converged again in HSE06. At each charge DFT relaxed starting structures about the site, and for a full shell that stayed there a learned potential proposed more. The lowest form at the site was taken, which needn't be the lowest in the cell. Where hops were searched, it then settled, step by step, into any lower minimum that it reaches with its electrons kept, either over less than 0.2 eV or, if that minimum is no hop away, by a way no higher than its lowest hop. Values are for the settled form unless they say otherwise. A vacancy lies at that O site of the perfect film which is left over when all O are matched to those by the least movement, so it can move while trapped electrons stay on some of the same metals. An ionised one often settles at another site, and its main level then includes that move. Annealing, which wasn't done, would let an ionised one find lower sites and the glass close up further about it, and so raise its levels. Where no other start held two electrons, some moved metals or an O by 1 to 3 Å to make room for them, and how fast such a form arises is unknown. A formation energy has the Fermi level at the conduction edge, counts O from ½O₂ and H from ½H₂ at rest, and has Kumagai and Oba's correction for a charge's images. A level (q/q′) is the Fermi level at which those charges tie. Levels are counted from the same method's conduction edge in the perfect cell, with its atoms at rest, so a negative one is in the gap and a positive one in the band. That edge is at Γ, from a 2×2×2 mesh. Electrons that spread over more than a quarter of the atoms are the band's, and give no value. Atoms' shares and charges, lengths and harmonic wavenumbers are r²SCAN's. A free energy adds the ideal gas and three modes for each atom that comes or goes, and no other change in the film's vibrations or edges. To see whether the glass itself had relaxed, each full shell's form was undone, with any missing O put back in the best of up to 25 holes. A form one hop away wasn't, and may include such a gain. It's the end of one of the lowest few hops, and others may end lower. A metal counts as bonded to O and to H within 2.65 and 2.45 Å for In, 2.35 and 2.2 Å for Ga and 2.65 and 2.45 Å for Mg. A bond to O is broken or made if it passes that by 0.15 Å on both sides. Coordinates are in Å from the O, the vacant site, the H or the middle of two H.", "film's_making": "The film is modelled by 6 cubic and periodic cells of 154 atoms, with no surface and no hydrogen of their own. They're fully oxidised (In at +3, Ga at +3, Mg at +2), so no cation dopes them, and they have no carriers. A learned potential cooled each from a melt, at 30 K/ps from 1,900 to 700 K, at no pressure. Its cations began mixed at random, and cells so small can't show whether they would separate. r²SCAN relaxed the cells to zero pressure, though a cube keeps a shear stress, mostly of 1 to 2 GPa, and aged them: it put a vacancy (neutral, and +2) or a proton at each O, or a hydride beside each metal atom, relaxed, undid that and relaxed again, and kept forms that were over 0.04 eV lower with no O–O or metal–metal bond. A wider search can still find lower ones. A sputtered or ALD film isn't made so, and its structure may differ.", "known_errors": "A random sample of defects was repeated, across some tens of amorphous oxides of In or Sn with various other cations. At the same structures, 34 r²SCAN levels differed in VASP by 0.03 eV, and 70 formation energies by 0.05 (root mean squares; 2 and 4% of the gap). From each method's conduction edge, 136 levels lay on average 0.53 eV higher in r²SCAN than in the RPA with G₀W₀'s edge, and 0.38 higher in HSE06 (20 and 14% of G₀W₀'s gap). DD-PBE0's and HISS's differed from the RPA's by 2 and 4% of it (root mean squares), though their gaps are 19 and 23% wider. None of those was a one-electron level, or that of a hydroxyl's own search. The following tests are of the same methods in amorphous In–Ga–Zn oxides, and not in this film. At 34 sites r²SCAN's search was repeated with twice the effort and another seed. Of their 60 forms, 49 kept their energy within 0.05 eV. Seven came out lower, by up to 0.4 eV (about 30% of r²SCAN's gap), and four higher, by up to 0.75. Forms in five compositions were relaxed again in cells eight times as large, in r²SCAN at the lower cutoff and with no new search. Some bare vacancies then gave their electrons to the band, and fell by 0.4 to 1.5 eV (30% of r²SCAN's gap or more), so the small cell can hold forms that a film wouldn't. They were all three neutral ones whose filled level lay within 0.3 eV of the conduction edge, three of 13 from there to 0.7, and seven of nine at +1 within 0.6, but none of 13 deeper forms. With electrons kept at the defect, 39 levels moved by 0.05 eV (root mean square; 4% of that gap), and 81 formation energies by 0.06, but 20 others, in which more than five atoms move over 0.5 Å, by 0.18 (15%). Where the ionised vacancy barely stays at its site, how far it settles depends on the search. ", "lab_check": "Nothing that this method gives for defects in this film has been checked against measurements. Against six measured amorphous oxides with Sn or Mg, HSE06's gaps were on average 31% too narrow, and HISS's and DD-PBE0's 12 and 15% off (root mean squares). What follows is of the same method in oxides of In, Ga and Zn alone. We found no measured thermodynamic level or formation energy of this defect in an amorphous film, so those and their trends with composition are unchecked. In crystalline ZnO, each method makes the vacancy deep, with no stable +1 charge, as is observed. Its filled level's depth there was 32% (1.0 eV) less than its absorption peak's energy in HSE06, which misses our bar of 0.8 eV, and 9 to 11% less in DD-PBE0 and HISS. With no bar set, 53 neutral vacancies' filled levels in amorphous InGaZnO₄ were compared with the mean optical depths of states in two sorts of transistor, which were put down to vacancies only by comparison with DFT. On average HSE06's were 17 and 31% too shallow, DD-PBE0's 36 and 13% too deep, and HISS's within 15%. HSE06's gap of amorphous InGaZnO₄ is 21% under measured ones, and DD-PBE0's and HISS's are 8 to 9% over.", "cell": {"atoms": "In22 Ga22 Mg22 O88", "side_Å": 12.36, "film's_density_g/cm³": 5.2}, "site": "cell 3, site 72 (InGaMg), an O that was chosen at random, apart from its cell's others", "that_O_in_the_perfect_film": {"its_metals_(and_how_many_O_each_has)": "Ga at 1.78 Å (4 O), Mg at 1.91 Å (4 O), In at 2.15 Å (5 O)", "Bader_charge_e": -1.41, "electron's_potential_energy_over_the_mean_at_O_eV": 0.25, "atoms_within_3.5_Å_xyz": "O 0.00 0.00 0.00; Ga -1.14 1.19 -0.67; Mg 0.57 -0.27 1.80; In 1.03 -1.06 -1.56; O 2.36 0.61 -1.20; O 0.43 -2.27 1.66; O -0.28 -2.57 -1.35; O -0.31 2.81 -1.08; O -2.15 -0.16 2.12; O -2.64 0.43 -1.54; Mg -1.19 -2.90 0.33; O -2.33 2.12 0.45; O 2.52 0.22 1.93; O -0.05 -0.28 -3.20; Ga 3.33 0.81 0.38; In 1.74 2.80 -1.17"}, "cell's_gap_eV": {"r²SCAN": 1.84, "HSE06": 2.85, "DD-PBE0": 4.04, "HISS": 3.78, "HSE06, relaxed": 2.89}, "calculated_static_permittivity_in_the_correction": 12.0, "charges": [{"charge": "+2", "starting_structures": "27, of which 3 went to another place or bonding", "film's_change": {"furthest_move": "Mg by 1.70 Å", "move_over_0.5_Å": "2 Mg, 1 In, 2 Ga and 5 O", "bonds_broken": "1 In–O and 1 Ga–O", "bonds_made": "4 In–O, 3 Ga–O and 2 Mg–O"}, "atoms_within_3.5_Å_xyz": "Ga -1.17 1.24 -1.26; In 1.36 -1.19 -1.24; O 2.11 0.64 -0.70; O -0.16 0.12 -2.43; O 0.50 -2.23 1.66; O -2.08 -0.19 1.93; O -0.28 -2.43 -1.45; O -2.16 1.95 0.19; O -0.27 2.86 -1.26; Mg -1.24 -2.88 0.29; O -2.85 0.44 -1.77; Mg 1.68 -0.98 2.90", "formation_energy_eV": {"r²SCAN": 4.74, "HSE06": 5.09, "DD-PBE0": 6.2, "HISS": 6.35, "HSE06, relaxed": 5.17}, "of_which_the_images'_correction_in_r²SCAN_eV": 0.51, "a_lower_form_one_hop_away": {"hop": "the vacancy moves", "barrier_in_r²SCAN_eV": 0.88, "formation_energy_eV": {"r²SCAN": 3.7, "HSE06": 3.94, "DD-PBE0": 5.01, "HISS": 5.02, "HSE06, relaxed": 3.97}}}, {"charge": "+1", "starting_structures": "2, of which 1 gave electrons to the conduction band", "trapped_electrons": {"of_the_highest_filled_level": "Ga with 3 O has 34% (and gains 0.66 e), Mg with 4 O has 8% (and gains 0.02 e)", "closest_of_those_metals": "Ga–Mg at 3.25 Å, against 3.35 in the perfect film"}, "film's_change": {"furthest_move": "O by 0.20 Å"}, "trapped_electrons'_Kohn–Sham_level_eV": {"r²SCAN": -1.57, "HSE06": -2.19, "DD-PBE0": -3.27, "HISS": -2.86, "HSE06, relaxed": -2.18}, "formation_energy_eV": {"r²SCAN": 4.98, "HSE06": 5.06, "DD-PBE0": 5.65, "HISS": 5.86, "HSE06, relaxed": 5.09}, "of_which_the_images'_correction_in_r²SCAN_eV": 0.14}, {"charge": "0", "starting_structures": "26, of which 6 gave electrons to the conduction band", "trapped_electrons": {"of_the_highest_filled_level": "Ga with 3 O has 30% (and gains 1.07 e), Mg with 4 O has 8% (and gains 0.03 e), In with 4 O has 7% (and gains 0.20 e)", "closest_of_those_metals": "Ga–In at 2.96 Å, against 3.25 in the perfect film"}, "film's_change": {"furthest_move": "Ga by 0.32 Å"}, "atoms_within_3.5_Å_xyz": "Ga -0.96 1.00 -0.50; Mg 0.49 -0.22 1.79; In 0.93 -1.01 -1.58; O 2.28 0.58 -1.16; O 0.38 -2.21 1.59; O -0.35 -2.54 -1.33; O -2.06 -0.19 2.09; O -0.28 2.74 -1.02; O -2.59 0.38 -1.47; O -2.26 2.06 0.47; O 2.47 0.23 1.90; Mg -1.26 -2.95 0.32; O 0.01 -0.36 -3.34; Ga 3.34 0.80 0.36", "trapped_electrons'_Kohn–Sham_level_eV": {"r²SCAN": -1.18, "HSE06": -1.77, "DD-PBE0": -2.81, "HISS": -2.3, "HSE06, relaxed": -1.79}, "formation_energy_eV": {"r²SCAN": 4.15, "HSE06": 3.98, "DD-PBE0": 4.09, "HISS": 4.45, "HSE06, relaxed": 3.98}}], "level_(+2/0)_from_the_conduction_edge_eV": {"r²SCAN": -0.29, "HSE06": -0.55, "DD-PBE0": -1.06, "HISS": -0.95, "HSE06, relaxed": -0.6}, "that_level_with_the_lower_forms_one_hop_away_eV": {"r²SCAN": 0.23, "HSE06": 0.02, "DD-PBE0": -0.46, "HISS": -0.28, "HSE06, relaxed": 0.0}, "stable_charge_at_the_conduction_edge,_before_any_hop": {"r²SCAN": "0", "HSE06": "0", "DD-PBE0": "0", "HISS": "0", "HSE06, relaxed": "0"}, "those_methods_agree_on_it": true, "levels_with_every_charge_at_the_chosen_site_eV": {"(+2/+1)": {"r²SCAN": 0.24, "HSE06": -0.03, "DD-PBE0": -0.55, "HISS": -0.5, "HSE06, relaxed": -0.09}, "(+1/0)": {"r²SCAN": -0.82, "HSE06": -1.08, "DD-PBE0": -1.56, "HISS": -1.4, "HSE06, relaxed": -1.11}}, "correlation_energy_U_there,_the_second_electron's_level_less_the_first's_eV": {"r²SCAN": -1.06, "HSE06": -1.05, "DD-PBE0": -1.01, "HISS": -0.9, "HSE06, relaxed": -1.02}, "notes": ["At charge +2, the film doesn't go back once the defect is undone, but in r²SCAN stays 0.07 eV over where it began.", "In r²SCAN, HSE06 and relaxed HSE06, the other charge is the stable one after that hop."], "note_on_the_runs": "A run of rough relaxations has up to four, with the time of all and the steps of the longest.", "run_times": ["rough r²SCAN relaxations of a search, in our DFT code, 32 runs (153 to 154 atoms): 65 to 1,500 s each on 4 vCPUs (AMD EPYC, AMD EPYC 9755, Intel Xeon).", "relaxations with a learned potential, and not DFT, 2 runs (153 atoms): 6 to 7 s each on one shared H100.", "r²SCAN relaxation and single point, in our DFT code, 5 runs (153 to 154 atoms): 155 to 381 s each on 8 vCPUs (AMD EPYC, AMD EPYC 9755, Intel Xeon).", "single points in HSE06, DD-PBE0, HISS, with the search for lower states, in our DFT code, 4 runs (153 to 154 atoms): 35 to 121 s each on one H100.", "HSE06 relaxation and single point, in our DFT code, 4 runs (153 to 154 atoms): 21 to 52 s each on one H100.", "the molecule O₂ in each method, in our DFT code (2 atoms): 476 s on 8 vCPUs (Intel Xeon).", "r²SCAN force constants by finite differences, in our DFT code (154 atoms): 222 s on 8 vCPUs (AMD EPYC 9755).", "single points in r²SCAN, HSE06, DD-PBE0, HISS, with the search for lower states, in our DFT code (154 atoms): 2,891 s on 32 vCPUs (Intel Xeon).", "single points in HSE06, with the search for lower states, in our DFT code (154 atoms): 749 s on 32 vCPUs (AMD EPYC)."]}